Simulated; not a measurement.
{"formula": "FeIn2Te3Se", "space_group": "P1", "property": "orbital make-up of the electronic states", "method": {"name": "r²SCAN+rVV10, with Löwdin's projections of the states", "program": "our DFT code", "known_error": "In our tests on 61 crystals, our DFT code and VASP agreed within 0.05 eV on a centre and 1 point on a share nine times in ten, but another choice of orbitals often changes a share by 10 to 60% of itself, and typically moves a centre by 0.1 eV, or by 0.3 for an early metal's d and 0.7 for a metal's p."}, "notes": ["Our DFT code projects the states on free atoms' orbitals, made orthogonal by Löwdin's method, and our own script averages over energy, so counts and shares are approximate.", "A shell's centre is the mean energy of the middle 80% of its filled states, over all its element's atoms, and its marks are the means around their 10% and 90% points. Its count includes its share of the bonds, so a formally empty shell has one too.", "Energies are from the valence-band top, and states are counted down to −12 eV, or −17 for In 5s, In 5p, Te 5s, Te 5p and Se 4p. A shell may have gaps between its marks, so its centre is a mean and needn't be a level. Weight in a distant band can pull a mark far out, and the centre too.", "The shares of the highest filled and the lowest empty state are means over any states that are degenerate with them. Those within 0.3 eV can differ, since a flatter band nearby can outweigh that state.", "The rest of the states lies in shells that aren't named, such as most elements' outer s, or in no orbital, as between the atoms. Most metals' empty p shells aren't projected on, so their neighbours' counts and shares take in part of that weight.", "These states are calculated without spin–orbit coupling, which would split In 5p, Se 4p and Te 5p.", "The remaining notes are on the crystal's structure and ground state.", "Without a U, the gap in r²SCAN+rVV10 of a compound with moments on an open d shell can be several times too narrow.", "r²SCAN+rVV10 can choose the wrong magnetic order, or give one to a crystal that really has none."], "structure": {"cell": {"a": 6.067, "b": 6.12, "c": 7.366, "alpha": 65.58, "beta": 65.7, "gamma": 89.4}, "sites": [["Fe", "1a", 0, 0, 0], ["In", "1a", 0.5169, 0.4737, 0.0131], ["In", "1a", 0.7634, 0.2353, 0.5243], ["Te", "1a", 0.1381, 0.0617, 0.2735], ["Te", "1a", 0.3569, 0.8518, 0.7466], ["Te", "1a", 0.6141, 0.6401, 0.2778], ["Se", "1a", 0.9127, 0.3695, 0.7579]], "relaxed_in": "r²SCAN+rVV10", "starting_structure": "a calculated one from the Open Quantum Materials Database"}, "values": {"filled_shells": {"Fe 3d": {"electrons_per_atom": 6.4, "centre_eV": -3.11, "lower_mark_eV": -4.5, "upper_mark_eV": -0.5}, "In 5s": {"electrons_per_atom": 1.1, "centre_eV": -6.29, "lower_mark_eV": -11.8, "upper_mark_eV": -3.6}, "In 5p": {"electrons_per_atom": 1.7, "centre_eV": null, "lower_mark_eV": null, "upper_mark_eV": -1.6}, "Te 5s": {"electrons_per_atom": 1.7, "centre_eV": -11.19, "lower_mark_eV": -11.8, "upper_mark_eV": -7.6}, "Te 5p": {"electrons_per_atom": 4.4, "centre_eV": -2.59, "lower_mark_eV": -5.1, "upper_mark_eV": -1.0}, "Se 4p": {"electrons_per_atom": 4.6, "centre_eV": -3.1, "lower_mark_eV": -5.5, "upper_mark_eV": -1.4}}, "shares_within_0.3_eV_of_the_valence_band_top_percent": {"Fe 3d": 76, "Te 5p": 11, "In 5p": 4, "Se 4p": 3, "In 5s": 2, "the rest": 3}, "shares_within_0.3_eV_of_the_conduction_band_bottom_percent": {"Fe 3d": 73, "Te 5p": 9, "In 5s": 7, "In 5p": 3, "Se 4p": 2, "Te 5s": 1, "the rest": 4}, "shares_of_the_highest_filled_state_percent": {"Fe 3d": 75, "Te 5p": 12, "In 5p": 5, "Se 4p": 4, "In 5s": 1, "the rest": 3}, "shares_of_the_lowest_empty_state_percent": {"Fe 3d": 67, "In 5s": 13, "Te 5p": 10, "Se 4p": 2, "In 5p": 1, "Te 5s": 1, "the rest": 5}}, "ground_state": {"method": "r²SCAN+rVV10", "program": "our DFT code", "energy_above_hull_meV_per_atom": 51, "magnetic_order": "antiferromagnetic"}, "notes_on_the_results": {"notes": ["Part of In 5p lies far down, among the s bands, which pull its lower mark down to −11.9 eV, and can pull its centre too, which comes out at −4.90 eV, so neither is given as a value."]}, "run_times": {"this_property": ["Our DFT code, r²SCAN+rVV10 single point with density of states (14 atoms, 90 k-points, 450-point k-mesh for the density of states, spin-polarised): 3.8 min on 16 vCPUs (AMD EPYC)."]}}